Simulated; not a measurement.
{"formula": "RuIrGaSi", "space_group": "F-43m", "property": "band gap", "method": {"name": "HSE06, without phonons or spin–orbit coupling, but for the values that name the coupling", "program": "dft", "known_error": "In our tests HSE06 closed several narrow gaps, of up to 0.3 eV, and an optical one of 0.75 eV. A zero can also be false where the real crystal has a lower symmetry."}, "structure": {"cell": {"a": 5.941}, "sites": [["Ru", "4a", 0, 0, 0], ["Ir", "4b", 0.5, 0.5, 0.5], ["Ga", "4c", 0.25, 0.25, 0.25], ["Si", "4d", 0.75, 0.75, 0.75]], "relaxed_in": "r²SCAN", "starting_structure": "a calculated one from the Alexandria database"}, "values": {"band_gap_eV": 0.0, "band_gap_with_spin_orbit_eV": 0.0}, "ground_state": {"method": "r²SCAN", "program": "dft", "energy_above_hull_meV_per_atom": 74, "band_gap_eV": 0.0, "band_gap_with_spin_orbit_eV": 0.0, "magnetic_order": "none"}, "notes_on_the_results": {"notes": ["When HSE06 is made self-consistent with spin–orbit coupling, any gap is still under 0.05 eV."]}, "run_times": {"this_property": ["HSE06 single point with band energies (4 atoms, 7×7×7 k-mesh, bands at 8 k-points): 8 s on 16 vCPUs (AMD EPYC).", "HSE06+SOC single point with band energies (4 atoms, 7×7×7 k-mesh, bands at 2 k-points): 2.1 min on 16 vCPUs (Intel Xeon).", "Together these used 37 vCPU-minutes."]}}